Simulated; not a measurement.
{"property": "XPS core-level shifts at a defect", "host": "α-Al₂O₃", "formula": "Al2O3", "space_group": "R-3c", "defect": "Ga on a site of Al next to an interstitial O", "symbol": "Ga_Al–O_i(-2)", "charge": -2, "series": ["Core-level shifts of Ga in α-Al₂O₃", "Core-level shifts of the host's atoms around a guest on a site of Al next to an interstitial O in α-Al₂O₃"], "method": "Every value is calculated by DFT, and not measured, in the plane-wave PAW program VASP 6.6.1. The cell has 190 sites, on a lattice from r²SCAN in our DFT code, with one mean-value k-point, a cutoff of 410 eV, a finer grid for the density than usual and the PAW files Al_GW, Ga_d_GW and O. The start is the lowest state of this charge in an earlier search of many sites, shapes and spins, in r²SCAN and HSE06. Its relaxation is in the meta-GGA r²SCAN, as a closed shell. That state's bonds, charges and core levels are used to choose at most three atoms, within 5.5 Å of the defect. On that structure, r²SCAN, the screened hybrid HSE06 and the GGA PBEsol give each one's binding energy as the difference of two total energies (ΔSCF), without and with a whole core hole. Its electron leaves the cell, the valence electrons relax, and the atoms and the other core electrons are held. The hole has no spin, and there is no spin–orbit coupling. Such an energy holds a constant of the PAW file, so only its shift is given, from a reference in the same supercell. Our own code aligns each cell with the perfect one by its far atoms' core levels, and takes out the potential of a charged defect's images, as Kumagai and Oba's point charges (Phys. Rev. B 89, 195205) in the crystal's calculated static permittivity. Bader charges are from critic2, with the smooth valence density summed in the whole density's basins, so they can differ from all-electron ones. The warm-ups start from neutral atoms' density, which in a charged cell draws a harmless warning from VASP's mixer (BRMIX).", "definitions": "A positive shift is to a higher binding energy. It's that between two peaks of one sample, with one Fermi level, in the limit of few defects. A defect that moves the Fermi level also moves all the peaks together, which isn't counted. A charged defect's own potential is counted, with no screening by free carriers or by a nearby defect of the other sign. The initial-state part is from the Kohn–Sham core level in the ground state, and the screening part is the rest, which is negative where the electrons screen the hole better than at the reference. The final state is the one that an SCF with a closed shell reached, and there are no satellites, widths or intensities. Few atoms lie beside a dilute defect, so a shift doesn't show that its peak could be seen. A small v is a vacancy.", "lab_check": "This method missed its lab check, whose mark was a mean miss of 25%. On 36 shifts of a host's atom with one or two known bonds changed, r²SCAN's mean miss was 0.63 eV, or 56% of the measured shifts' mean size (59% in HSE06 and 52% in PBEsol). Of the 34 that were measured at 0.3 eV or more, it gave 33 the right sign and 1 almost no shift, but it gave the smaller shift of Si–H in silicon the wrong sign. All are lines of O, C, Si, Ge or As, so no metal's line was checked, and none was measured at a lone defect in a bulk crystal. They are of the same bond at a surface, at an interface or in a film, where its strain, screening and charge differ. Our shift was too large in 13 of the 14 where our defect was charged (mostly O–H), and too small in 15 of the 22 where it was neutral. On 6 shifts between two forms of a guest, mostly in heavily doped or implanted samples, r²SCAN's mean miss was 2.55 eV (89%), with every sign right. Most of that miss is from two shifts in SiO₂ between forms of opposite charge, which it made about 2.5 times too large.", "known_error": "In our tests in r²SCAN, a cell about twice as large moved 35 shifts at 16 charged defects by a mean 0.02 eV (1.5% of their mean size) and at most 0.08, and 12 shifts at 6 neutral ones by a mean 0.04 eV (6%) and at most 0.15, at a deep defect in silicon. A cutoff of 600 eV with harder PAW files for the light elements moved 20 shifts by a mean 0.01 eV (0.7%). Like atoms' core levels in the perfect cells differ by up to 0.04 eV, and mostly by under 0.01, so a shift of under 0.1 eV means little. Searching 61 defects again, with three times the random moves, found a lower state at 7 of their 183 stable charges (4%).", "notes": ["In our tests on a few gas molecules, the frozen core of this PAW file for Al put two Al 2p shifts a mean 0.15 eV (12%) off all-electron ΔSCF's in PySCF."], "lines": [{"line": "Ga 2p", "atom": "Ga3", "which": "the defect's own Ga", "neighbours_in_r²SCAN": "7 O at 1.89 to 2.33 Å", "Bader_charge_in_r²SCAN_e": 1.98, "against": "the line of Ga_Al(0) in the same crystal", "shift_eV": {"r²SCAN": -0.73, "HSE06": -0.71, "PBEsol": -0.76}, "agreement_between_methods": "The three methods agree on the sign. They span 0.05 eV, or 7% of their mean size.", "parts_in_r²SCAN_eV": {"initial_state": -0.64, "screening": -0.09}, "alignment_and_images_included_in_r²SCAN_eV": -0.55, "reference_sites_in_r²SCAN": [{"neighbours": "6 O at 1.90 to 2.05 Å", "Bader_charge_e": 1.98}]}, {"line": "O 1s", "atom": "O2", "which": "part of the defect itself, on no site of O's own or sharing one", "neighbours_in_r²SCAN": "4 Al at 1.87 to 1.92 Å and 4 O at 2.14 to 2.43 Å", "Bader_charge_in_r²SCAN_e": -1.66, "against": "the line of O in the perfect crystal", "shift_eV": {"r²SCAN": -2.12, "HSE06": -2.09, "PBEsol": -2.02}, "agreement_between_methods": "The three methods agree on the sign. They span 0.10 eV, or 5% of their mean size.", "parts_in_r²SCAN_eV": {"initial_state": -2.11, "screening": -0.01}, "alignment_and_images_included_in_r²SCAN_eV": -0.54, "reference_sites_in_r²SCAN": [{"neighbours": "4 Al at 1.86 to 1.97 Å", "Bader_charge_e": -1.68}]}, {"line": "Al 2p", "atom": "Al11", "which": "the Al whose bonds the defect changes most, or one of several such, which is on or near a site of its own, 1.9 Å from the nearest part of the defect", "neighbours_in_r²SCAN": "7 O at 1.83 to 2.36 Å", "Bader_charge_in_r²SCAN_e": 2.52, "against": "the line of Al in the perfect crystal", "shift_eV": {"r²SCAN": -0.59, "HSE06": -0.56, "PBEsol": -0.61}, "agreement_between_methods": "The three methods agree on the sign. They span 0.05 eV, or 9% of their mean size.", "parts_in_r²SCAN_eV": {"initial_state": -0.54, "screening": -0.05}, "alignment_and_images_included_in_r²SCAN_eV": -0.5, "reference_sites_in_r²SCAN": [{"neighbours": "6 O at 1.86 to 1.97 Å", "Bader_charge_e": 2.52}]}], "structure_in_r²SCAN": {"shape": "One O lies between the sites, with 3 Al at 1.85 to 1.89 Å, 1 Ga at 2.03 Å and 3 O at 2.14 to 2.32 Å. One O lies between the sites, with 4 Al at 1.87 to 1.92 Å and 4 O at 2.14 to 2.43 Å. One Ga lies 0.34 Å from a 6-fold site of Al, with 7 O at 1.89 to 2.33 Å. A 4-fold site of O is empty, 1.07 Å from the O, 1.14 Å from the O and 3.09 Å from the Ga.", "largest_force_eV_per_Å": 0.02, "triplet_above_the_closed_shell_at_this_structure_and_k_point_eV": 6.11, "nearest_and_most_shifted_atoms": {"columns": "atom, x, y and z (Å from the defect's middle), Bader charge (e), and initial-state shift (eV; Al 2p, Ga 2p and O 1s) from its own site in the perfect crystal, or for one of the defect's own atoms from its reference", "rows": ["O1 0.089 -0.212 -0.236 -1.60 -2.02", "O2 0.041 0.853 1.616 -1.66 -2.11", "Ga3 -0.482 -0.955 -2.038 +1.98 -0.64", "Al4 -0.501 1.573 -0.017 +2.52 -0.53", "Al5 -0.499 -0.961 1.350 +2.52 -0.53", "Al6 1.812 0.244 -0.749 +2.51 -0.69", "Al7 1.797 0.389 2.071 +2.51 -0.59", "O8 -1.543 0.567 -1.684 -1.56 -1.27", "O9 -1.500 -2.467 -1.481 -1.57 -0.24", "O10 1.364 -1.304 -1.685 -1.57 -0.98", "Al11 -0.466 1.544 3.334 +2.52 -0.54", "O12 0.173 0.231 -3.661 -1.61 -0.67", "O13 1.316 1.936 3.015 -1.68 -1.13", "O14 -1.555 0.106 3.046 -1.67 -1.55", "O15 0.194 -2.364 -3.736 -1.64 -0.99", "O16 -2.073 -1.073 -3.737 -1.64 -1.04", "O17 0.181 3.003 5.048 -1.67 -1.06", "O18 -2.065 1.705 5.057 -1.67 -1.09"]}, "references": {"Ga_Al(0)": "One Ga lies on a 6-fold site of Al, with 6 O at 1.90 to 2.05 Å."}, "primitive_cell_Å": ["-4.7596 0.0000 0.0000", "2.3798 -4.1219 0.0000", "-2.3798 1.3740 4.3321"], "supercell_matrix": [[-2, -3, -1], [0, 2, -1], [3, 0, -1]], "nearest_image_Å": 12.7}, "run_times": ["r²SCAN relaxation in VASP, with core levels and a triplet's single point, 2 runs (190 to 191 atoms): 518 to 783 s each on 16 vCPUs (AMD EPYC, Intel Xeon).", "r²SCAN relaxation of the perfect cell in VASP, with core levels (190 atoms): 185 s on 16 vCPUs (Intel Xeon).", "r²SCAN single point in VASP, and its Bader charges in critic2, 3 runs (190 to 191 atoms): 376 to 488 s each on 16 vCPUs (AMD EPYC).", "r²SCAN single points without a core hole and with each, in VASP, from a semilocal warm-up, 4 runs (190 to 191 atoms): 357 to 833 s each on 16 vCPUs (AMD EPYC).", "HSE06 single point without a core hole, in VASP, from a semilocal warm-up, 3 runs (190 to 191 atoms): 898 to 1,448 s each on 16 vCPUs (AMD EPYC).", "HSE06 single point with a core hole, in VASP, from a semilocal warm-up, 6 runs (190 to 191 atoms): 961 to 1,224 s each on 16 vCPUs (AMD EPYC, Intel Xeon).", "PBEsol single points without a core hole and with each, in VASP, from a semilocal warm-up, 4 runs (190 to 191 atoms): 172 to 413 s each on 16 vCPUs (AMD EPYC, Intel Xeon).", "PBEsol single point without a core hole, in VASP, from a semilocal warm-up (190 atoms): 137 s on 16 vCPUs (AMD EPYC)."]}